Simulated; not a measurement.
{"formula": "Ca2PdZn3Ge4", "space_group": "P-4m2", "property": "electric field gradients and quadrupole couplings", "method": {"name": "r²SCAN", "program": "our DFT code", "known_error": "In our tests on 74 crystals, 83 quadrupole couplings of various elements lay typically 10% from the measured ones, and within 25% four times in five, though small ones can be far off."}, "notes": ["The gradients are for atoms at rest. Vzz is the tensor's principal value of largest size. A coupling is the size of eQVzz/h, for the isotope's tabulated quadrupole moment Q (Stone, IAEA, INDC(NDS)-0833, 2021). A site's number counts its element's sites in the structure's order.", "The gradient at Pd is what is left of large parts that cancel. In our repeats of gradients over 0.3 × 10²¹ V/m² that passed our other checks, our DFT code's and VASP's sizes differed by over a quarter at 3 of 36 sites of Pd and 12 of 55 of Pt."], "caution": "Some of these results are doubtful; see the notes after them.", "structure": {"cell": {"a": 4.221, "c": 10.653}, "sites": [["Ca", "2g", 0, 0.5, 0.2417], ["Pd", "1a", 0, 0, 0], ["Zn", "1b", 0.5, 0.5, 0], ["Zn", "2g", 0, 0.5, 0.6383], ["Ge", "1c", 0.5, 0.5, 0.5], ["Ge", "1d", 0, 0, 0.5], ["Ge", "2g", 0, 0.5, 0.8665]], "relaxed_in": "r²SCAN", "starting_structure": "a calculated one from the Alexandria database"}, "values": {"sites": {"Ca": {"Vzz_1e21_V_per_m2": 0.71, "asymmetry": 0.73, "isotope": "43Ca", "quadrupole_coupling_size_MHz": 0.697, "highest_NQR_line_MHz": 0.141}, "Pd": {"Vzz_1e21_V_per_m2": -0.36, "asymmetry": 0.0, "isotope": "105Pd", "quadrupole_coupling_size_MHz": 5.8, "highest_NQR_line_MHz": 1.74}, "Zn1": {"Vzz_1e21_V_per_m2": -1.11, "asymmetry": 0.0, "Vzz_axis": "along c", "isotope": "67Zn", "quadrupole_coupling_size_MHz": 3.28, "highest_NQR_line_MHz": 0.985}, "Zn2": {"Vzz_1e21_V_per_m2": -3.46, "asymmetry": 0.0, "Vzz_axis": "along c (towards a neighbouring Ge)", "isotope": "67Zn", "quadrupole_coupling_size_MHz": 10.2, "highest_NQR_line_MHz": 3.06}, "Ge1": {"Vzz_1e21_V_per_m2": -10.8, "asymmetry": 0.0, "isotope": "73Ge", "quadrupole_coupling_size_MHz": 51.3, "highest_NQR_line_MHz": 8.55}, "Ge2": {"Vzz_1e21_V_per_m2": -10.0, "asymmetry": 0.0, "isotope": "73Ge", "quadrupole_coupling_size_MHz": 47.5, "highest_NQR_line_MHz": 7.91}, "Ge3": {"Vzz_1e21_V_per_m2": -0.45, "asymmetry": 0.75, "isotope": "73Ge", "quadrupole_coupling_size_MHz": 2.13, "highest_NQR_line_MHz": 0.338}}}, "ground_state": {"method": "r²SCAN", "program": "our DFT code", "energy_above_hull_meV_per_atom": 55, "magnetic_order": "none"}, "notes_on_the_results": {"notes": ["At Ca, Pd, Ge1, Ge2 and Ge3, a coarser mesh of k-points may change the gradient by up to a quarter, or by 0.04 × 10²¹ V/m² where it is small."]}, "run_times": {"this_property": ["Our DFT code, r²SCAN single point with electric field gradients (10 atoms, 2,250 k-points): 34 s on 16 vCPUs (AMD EPYC).", "Our DFT code, r²SCAN single point with electric field gradients (10 atoms, 968 k-points): 42 s on 4 vCPUs (AMD EPYC).", "Together these used 12 vCPU-minutes."]}}